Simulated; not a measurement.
{"formula": "FrNp2F8", "space_group": "C2/m", "property": "magnetic ordering temperature, exchange couplings and magnons", "method": {"name": "r²SCAN linear response, with a classical Monte Carlo", "program": "The DFT code and UppASD 6.0.2", "known_error": "Our tests had too few crystals with such spins to give its error, but a weak ferromagnet's temperature can be over ten times too high."}, "notes": ["These values belong to the calculated collinear order, which may well not be the real one, and another order would have others.", "The spins are turned slightly, with all the electrons free to relax, and the energy is mapped on E = −Σ J e·e over pairs of unit vectors, so a positive J favours parallel spins.", "The response is on a k-mesh of 528 points, with 122 empty bands and a smearing of 0.1 eV.", "The response leaves out the U with which the crystal was relaxed.", "The Curie–Weiss temperature is much rougher than an ordering temperature, and can have the wrong sign where couplings compete.", "The remaining notes are on the crystal's structure and ground state.", "Nearly all the compounds of Fr from which the hull is built are copies of like elements' compounds, so a missing competing phase is likelier than usual.", "The ground state's moments on neptunium are the spins alone, without the orbital moments that spin–orbit coupling brings. The real moments on neptunium, and their order, may be quite different, or they may vanish.", "r²SCAN+U can choose the wrong magnetic order, or give one to a crystal that really has none."], "caution": "Some of these results are doubtful; see the notes after them.", "structure": {"cell": {"a": 7.28, "b": 11.362, "c": 4.552, "beta": 97.31}, "sites": [["Fr", "2a", 0, 0, 0], ["Np", "4h", 0, 0.3251, 0.5], ["F", "4g", 0, 0.2798, 0], ["F", "4i", 0.4097, 0, 0.2506], ["F", "8j", 0.1889, 0.1527, 0.5622]], "relaxed_in": "r²SCAN+U (U = 1 eV on Np)", "starting_structure": "a guess, made by putting other elements into another crystal's structure, with its cell estimated from like compounds, by learned potentials and a fit to DFT's volumes"}, "values": {"curie_temperature_K": null}, "ground_state": {"method": "r²SCAN+U", "program": "dft", "energy_above_hull_meV_per_atom": 16, "magnetic_order": "ferromagnetic", "kind_of_order_is_decided_in_this_method": false}, "notes_on_the_results": {"notes": ["Because of the f moments of Np, none of the figures below is given as a value.", "An oxide or a halide without a gap is often a false metal, whose couplings can be far from the real crystal's.", "In this calculation it is a metal. Its spins are Np 3.50 μB, with what they induce around them. Spin–orbit coupling is left out, and the functional describes the f moments of Np badly, so what follows may be far from the truth.", "The chief couplings in meV, each with the first atom's number of such neighbours: Np–Np +1.39 (1 at 3.98 Å), +3.43 (1 at 4.02 Å), +1.72 (1 at 4.02 Å), +1.07 (2 at 4.55 Å).", "All of one atom's couplings add up to: Np +8.78 meV. The model fades them out between 7 and 14 Å, and each sum is of the faded ones, though the chief couplings are given whole. Pairs that the crystal's symmetry relates have different couplings in this order, which no Heisenberg model on a rigid lattice would give. The couplings are therefore averaged for all but the magnons, and then add up to: Np +8.78 meV.", "In the model this order is stable against every small turn, so no spiral, canting or other order lies lower.", "In a classical Monte Carlo (UppASD) it orders at 22 K, against 34 K in mean field. The Curie–Weiss temperature is +34 K.", "Magnons, by UppASD's linear spin-wave theory without anisotropy: their band is 9.9 meV wide, and the stiffness D of ħω = Dq² is 13 meV Å², the geometric mean of three principal values that run from 10 to 19. That is an exchange stiffness A of 0.20 pJ/m. The higher magnons would be broadened by the electrons' spin flips.", "The remaining notes are on the crystal's structure and ground state.", "The magnetic order is undecided, since the lowest states are too close to rank with confidence.", "An order of the f orbitals strains the crystal by up to 0.3% and shifts atoms by up to 0.03 Å, which is averaged out in the structure that is given.", "The ground state's Fermi level lies about 0.1 eV above a gap of about 0.9 eV, with 1 electron between them for every 11 atoms, and about 0.1 eV below a gap of about 1.5 eV, with 1 hole between them for every 11 atoms.", "The crystal comes out as a metal with its U, which suits insulators: a U favours moments, and an order of charges or orbitals that would open a gap can be missed."]}, "run_times": {"this_property": ["r²SCAN single point (11 atoms, 96 k-points, spin-polarised, light settings): 21 s on 16 vCPUs (Intel Xeon).", "r²SCAN single point with exchange couplings (11 atoms, 528 k-points, spin-polarised): 36 min on 16 vCPUs (AMD EPYC).", "UppASD, classical Heisenberg Monte Carlo temperature scan with the model's ground state and spin waves (2 spins and 120 couplings per cell, supercells of some thousands of spins): 26 s on 16 vCPUs (AMD EPYC).", "Together these used 9.7 vCPU-hours."]}}